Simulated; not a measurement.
{"formula": "KTl2PbCl5", "space_group": "Cmc2_1", "property": "relaxed structure and formation energy", "method": {"name": "r²SCAN+rVV10", "program": "dft"}, "notes": ["The values with spin–orbit coupling rest on a further run, with no atom moved. All the others leave it out. In our tests on four compounds of Pb, formation energies lay 0.12 eV per atom below measured enthalpies on average without the coupling, and 0.03 below with it.", "The hull is built from a list of measured and predicted phases of these elements, in the same method. Most of those were relaxed by a learned potential and then loosely by DFT, which in a few left the potential's cell as it was.", "Without spin–orbit coupling, which lowers free atoms of Tl, Pb, Bi and Po, the cohesive energy is too high.", "A label such as Tl1 counts that element's sites, in the structure's order.", "The formation energy is relative to bcc K, hcp Tl, fcc Pb and Cl₂ molecules.", "Our list of phases has no other structure of this formula, so none was compared.", "Without spin–orbit coupling, the gap in r²SCAN+rVV10 of a halide of Tl or Pb is typically about 10% too narrow.", "With spin–orbit coupling a gap in r²SCAN+rVV10 is usually too narrow, so it needn't be nearer the real one than the gap without."], "caution": "Some of these results are doubtful; see the notes after them.", "values": {"formation_energy_eV_per_atom": -1.471, "energy_above_hull_meV_per_atom": 74, "cohesive_energy_eV_per_atom": 3.17, "band_gap_eV": 3.17, "gap_is_direct": true, "least_direct_gap_eV": 3.17, "density_g_per_cm3": 4.8, "volume_Å3_per_atom": 31.98, "magnetic_order": "none", "formation_energy_with_spin_orbit_eV_per_atom": -1.396, "band_gap_with_spin_orbit_eV": 2.8, "least_direct_gap_with_spin_orbit_eV": 2.8, "dimensions_of_bonding": 3, "is_polar": true, "nearest_neighbours_Å": {"Pb–Cl": 2.83, "K–Cl": 2.94, "Tl–Cl": 3.05}, "neighbours": {"K": "5 Cl (1 at 2.94, 2 at 2.97 and 2 at 3.04 Å)", "Tl1": "8 Cl at 3.20 to 3.52 Å", "Tl2": "6 Cl at 3.05 to 3.37 Å [TlCl₆ octahedron, uneven bonds, angles 73 to 114°]", "Pb": "6 Cl at 2.83 to 2.95 Å [PbCl₆ octahedron, angles 86 to 100°]", "Cl1": "1 K at 2.94 Å and 4 Tl (2 at 3.05 and 2 at 3.20 Å)", "Cl2": "1 Pb at 2.92 Å, 1 K at 3.04 Å and 4 Tl (2 at 3.29 and 2 at 3.52 Å)", "Cl3": "2 Pb at 2.89 Å, 1 K at 3.04 Å and 1 Tl at 3.29 Å", "Cl4": "2 Pb at 2.95 Å (93° apart) and 3 Tl (1 at 3.37 and 2 at 3.40 Å)", "Cl5": "1 Pb at 2.83 Å, 2 K at 2.97 Å and 2 Tl at 3.15 and 3.29 Å"}, "lowest_mixture_of_other_formulas": [{"formula": "TlCl", "space_group": "Pm-3m", "share_of_atoms": 0.444, "formation_energy_eV_per_atom": -1.214, "structure_is_from": "the Materials Project"}, {"formula": "KPb2Cl5", "space_group": "P2_1/c", "share_of_atoms": 0.356, "formation_energy_eV_per_atom": -1.688, "structure_is_from": "the Materials Project"}, {"formula": "K3PbCl5", "space_group": "Pnma", "share_of_atoms": 0.2, "formation_energy_eV_per_atom": -2.026, "structure_is_by_analogy": true}], "energy_above_that_mixture_meV_per_atom": 74}, "structure": {"cell": {"a": 4.26, "b": 18.465, "c": 14.635}, "sites": [["K", "4a", 0, 0.0522, 0], ["Tl", "4a", 0, 0.3661, 0.1484], ["Tl", "4a", 0, 0.4278, 0.7953], ["Pb", "4a", 0, 0.2596, 0.3984], ["Cl", "4a", 0, 0.0083, 0.686], ["Cl", "4a", 0, 0.1092, 0.4598], ["Cl", "4a", 0, 0.2154, 0.028], ["Cl", "4a", 0, 0.2473, 0.7596], ["Cl", "4a", 0, 0.4108, 0.366]], "relaxed_in": "r²SCAN+rVV10", "before_relaxation": {"source": "a calculated one from the Alexandria database", "space_group": "Cmc2_1", "cell": {"a": 4.414, "b": 18.441, "c": 16.018}, "sites": [["K", "4a", 0, 0.0514, 0], ["Tl", "4a", 0, 0.3573, 0.1817], ["Tl", "4a", 0, 0.435, 0.7838], ["Pb", "4a", 0, 0.2547, 0.4112], ["Cl", "4a", 0, 0.0223, 0.6706], ["Cl", "4a", 0, 0.1001, 0.4192], ["Cl", "4a", 0, 0.222, 0.0299], ["Cl", "4a", 0, 0.2526, 0.7858], ["Cl", "4a", 0, 0.4107, 0.3749]]}}, "notes_on_the_results": {"notes": ["DFT reaches this structure both by itself and after a learned potential has taken the relaxation's first steps. No distortion of lower symmetry was looked for, except any that an order of spins or orbitals brings, so the crystal may be unstable against one.", "The crystal's relaxation moved far from the starting structure.", "Through its 8 Cl, Tl1 shares faces with 3 Tl and 1 Pb, edges with 1 Tl and 2 Pb, and corners with 6 Tl and 2 Pb. Through its 6 Cl, Tl2 shares a face with 1 Tl, edges with 3 Tl and 2 Pb, and corners with 6 Tl (Tl–Cl–Tl 133 to 174°) and 1 Pb. Through its 6 Cl, Pb shares a face with 1 Tl, edges with 4 Tl and 2 Pb, and corners with 3 Tl. That count leaves out K.", "No moments survive from a start with parallel spins.", "The band gap is direct, at Γ."], "on_the_method": {"known_error": "On compounds with a large volume per atom in our tests, it missed measured formation enthalpies by 0.06 eV per atom and volumes by 1.7% on average. Its competing phases and elements may have used any of our builds. Put on one zero, their energies agreed within 0.13 meV per atom in nine of ten, but about one magnetic run in fifty ended in another state."}}, "run_times": {"relaxation_and_ground_state": ["The learned potential PET-MAD, first guess at the structure, which DFT may not use (18 atoms): 18 s on 4 vCPUs (AMD EPYC).", "r²SCAN+rVV10 single point, 3 runs (18 atoms): from 13 s (12 k-points) to 51 s (20 k-points, spin-polarised) on 4 vCPUs (Intel Xeon), summing to 1.9 min.", "r²SCAN+rVV10 relaxation, 4 runs (18 atoms): from 10 s (12 k-points, 2 steps) to 31 s (20 k-points, 10 steps) on 16 vCPUs (Intel Xeon), summing to 79 s.", "r²SCAN+rVV10 single point with band energies (18 atoms, 20 k-points, bands at 54 k-points): 28 s on 16 vCPUs (Intel Xeon).", "r²SCAN+rVV10 single point with band energies (18 atoms, 20 k-points, bands at 5 k-points): 25 s on 4 vCPUs (Intel Xeon).", "r²SCAN+rVV10+SOC single point with band energies, 2 runs (18 atoms, 12 k-points): 25 s (bands at 10 k-points) and 51 s (with a search for the band edges over many further k-points) on 16 vCPUs (Intel Xeon).", "Together these used 59 vCPU-minutes."]}}